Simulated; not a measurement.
{"formula": "ErMn2Ge2", "space_group": "I4/mmm", "property": "altermagnetism and spin splitting", "method": {"name": "r²SCAN", "program": "our DFT code", "known_error": "Its classing of a given order agreed with a second analysis for all 137 antiferromagnets in our tests, so it is as sure as the calculated order and structure."}, "notes": ["In the calculated order, spins are opposed in all of the Mn–Mn pairs at 2.86 Å and in none at 4.04 Å. The real crystal's pattern can be another.", "The class leaves out the moments of the 4f electrons that are held in the core, and so holds only while those have no order of their own.", "The remaining notes are on the crystal's structure and ground state.", "Er is calculated as trivalent, with its 4f electrons held in the core, so their moment and levels are left out. Its PAW file is pslibrary's, regenerated with an added f projector that was set by agreement with VASP.", "r²SCAN can give a metal moments that are too large, or that the real one lacks, and can choose the wrong order.", "r²SCAN's large moments on Mn made several metals' volumes over 5% too large in our tests."], "caution": "The crystal's structure or ground state is in some doubt; see the notes after the results.", "structure": {"cell": {"a": 4.044, "c": 10.847}, "sites": [["Er", "2a", 0, 0, 0], ["Mn", "4d", 0, 0.5, 0.25], ["Ge", "4e", 0, 0, 0.3851]], "relaxed_in": "r²SCAN", "starting_structure": "a calculated one from the Materials Project"}, "values": {"is_altermagnet_without_4f_moments": false, "largest_spin_moment_within_a_sphere_without_4f_moments_μB": 3.48}, "ground_state": {"method": "r²SCAN", "program": "our DFT code", "energy_above_hull_meV_per_atom": 0, "magnetic_order_without_4f_moments": "antiferromagnetic"}, "repeats": [{"of": "an analysis of altermagnetism", "report": ["VASP calculated it again in r²SCAN, from its magnetic order and with no atom moved. The largest moment in an atom's sphere is 3.48 μB, where it was 3.48.", "Spin symmetry: it isn't an altermagnet, since a translation takes one spin's atoms to the other's, which makes the two spins' bands the same at every k-point. None of the orders that the ground state searched is one.", "The f projector that our DFT code uses for Er was set by agreement with VASP, so the two codes aren't wholly independent here.", "VASP made no search of its own for magnetic orders."], "run_times": {"this_calculation": ["VASP, r²SCAN single point (20 atoms, 25 k-points, spin-polarised, light settings): 11 min on 4 vCPUs (Intel Xeon).", "VASP, r²SCAN single point (20 atoms, 128 k-points, spin-polarised): 24 min on 16 vCPUs (AMD EPYC).", "Together these used 7.2 vCPU-hours."]}}], "notes_on_the_results": {"notes": ["It isn't an altermagnet, since a translation takes one spin's atoms to the other's, which makes the two spins' bands the same at every k-point. None of the orders that were searched is one.", "The remaining notes are on the crystal's structure and ground state.", "In its magnetic order, a distortion shifts atoms by up to 0.03 Å, which is averaged out in the structure that is given."]}}